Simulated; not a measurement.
{"formula": "V3Ge", "space_group": "Pm-3n", "property": "relaxed structure and formation energy", "method": {"name": "r²SCAN", "program": "dft", "known_error": "On magnetic metals in our tests, it missed measured formation enthalpies by 0.08 eV per atom and volumes by 2% on average."}, "notes": ["A learned potential took the relaxation's first steps, and DFT finished it. No distortion of lower symmetry was looked for, except any that an order of spins or orbitals brings, so the crystal may be unstable against one.", "The hull is built from a list of measured and predicted phases of these elements, in the same method. Most of those were relaxed by a learned potential and then loosely by DFT, which in a few left the potential's cell as it was.", "In our tests the cohesive energies of 22 transition metals missed by 0.4 eV per atom on average, and a compound carries its elements' errors in proportion.", "The states at the Fermi level are averaged over about 0.1 eV.", "The formation energy is relative to bcc V and diamond Ge."], "caution": "Some of these results are doubtful; see the notes after them.", "values": {"formation_energy_eV_per_atom": -0.384, "energy_above_hull_meV_per_atom": 0, "cohesive_energy_eV_per_atom": 4.86, "band_gap_eV": 0.0, "states_at_fermi_level_per_eV_per_atom": 1.31, "unenhanced_sommerfeld_coefficient_mJ_per_K2_per_mol_of_atoms": 3.09, "density_g_per_cm3": 7.05, "volume_Å3_per_atom": 13.27, "magnetic_order": "ferromagnetic", "kind_of_order_is_decided_in_this_method": false, "net_moment_μB_per_formula_unit": 0.49, "dimensions_of_bonding": 3, "is_polar": false, "nearest_neighbours_Å": {"V–V": 2.37, "V–Ge": 2.65}, "neighbours": {"V": "10 V (2 at 2.37 and 8 at 2.90 Å) and 4 Ge at 2.65 Å", "Ge": "12 V at 2.65 Å [icosahedron]"}, "lowest_mixture_of_other_formulas": [{"formula": "V7Ge", "space_group": "Pm-3", "share_of_atoms": 0.5, "formation_energy_eV_per_atom": -0.205, "structure_is_by_analogy": true}, {"formula": "V5Ge3", "space_group": "I4/mcm", "share_of_atoms": 0.5, "formation_energy_eV_per_atom": -0.422, "structure_is_from": "the Materials Project"}], "energy_above_that_mixture_meV_per_atom": -71}, "measured": ["Measured at an unlisted temperature: a = 4.775 Å (Soviet Physics - Solid State (New York) 20, 2090, 1978; COD 1538974). The relaxed volume is 2.5% smaller.", "The measured bulk modulus is 170 GPa, at 300 K (quoted by Lu and Klein, arXiv:cond-mat/9704251, 1997).", "The measured Debye temperature is 487 K, in the low-temperature limit, from the speeds of sound, on a single crystal (Rosen et al., Physical Review, 1969).", "The measured electron–phonon coupling is 0.61, by McMillan's formula (quoted by Li et al., arXiv:2602.24028, 2026).", "The measured superconducting critical temperature is 6 K (quoted by Levanyuk and Suris, Soviet Physics Uspekhi, 1967).", "The measured Sommerfeld coefficient is 32.33 mJ/K² per mole of formula units, by relaxation calorimetry, on a polycrystal (Nakahira et al., arXiv:2111.12391, 2021).", "The measured elastic constants are C₁₁ = 296.6 GPa, C₁₂ = 104.2 GPa and C₄₄ = 69.8 GPa, at room temperature, by ultrasonic pulses, on a single crystal (Rosen et al., Physical Review, 1969).", "Measured: Sommerfeld coefficient 7.5 mJ/(K²·mol of atoms).", "Measured: Sommerfeld coefficient 8.08 mJ/(K² mol of atoms) (by relaxation calorimetry, on a polycrystal).", "Measured: band gap 0 eV (A15, a metal, no gap).", "Measured: formation enthalpy -141.2 kJ/mol (cubic, 298 K).", "Measured: volume 13.65 Å³/atom (diffraction).", "Measured: volume 13.48 Å³/atom (diffraction)."], "structure": {"cell": {"a": 4.735}, "sites": [["V", "6c", 0.25, 0, 0.5], ["Ge", "2a", 0, 0, 0]], "relaxed_in": "r²SCAN", "before_relaxation": {"source": "a measured one from the Crystallography Open Database", "space_group": "Pm-3n", "cell": {"a": 4.775}, "sites": [["V", "6c", 0.25, 0, 0.5], ["Ge", "2a", 0, 0, 0]]}}, "notes_on_the_results": {"notes": ["Learned potentials relaxed some other structures of this formula and put them higher, and DFT didn't calculate them. The nearest are in space groups I-42m, P6_3/mmc and P4_2/n, and are estimated to lie about 115, 130 and 135 meV per atom higher.", "The relaxed crystal is itself among the listed phases, one from the Materials Project, and the Materials Project or the COD lists a sample in its space group.", "The magnetic order is undecided, since the lowest states are too close to rank with confidence. DFT often gives a metal weak moments that the real one lacks, so this one's may not be real."]}, "run_times": {"relaxation_and_ground_state": ["r²SCAN single point, 11 runs (8 atoms): from 4 s (500 k-points, light settings) to 3.6 min (500 k-points, spin-polarised, light settings) on 4 vCPUs, summing to 10 min.", "r²SCAN single point, 4 runs (16 atoms, spin-polarised): from 24 s (432 k-points) to 51 s (6×6×6 k-mesh, light settings) on 16 vCPUs, summing to 2.7 min.", "r²SCAN relaxation (8 atoms, 500 k-points, spin-polarised, 4 steps): 9 s on 16 vCPUs (AMD EPYC).", "r²SCAN single point with band energies, 2 runs (8 atoms, 864 k-points, bands at 85 k-points, spin-polarised): 14 to 20 s each on 16 vCPUs (Intel Xeon).", "Together these used 96 vCPU-minutes."]}}